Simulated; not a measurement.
{"formula": "C9H14ClN3O3", "space_group": "P2_1", "property": "effective masses", "method": {"name": "r²SCAN+rVV10 without spin–orbit coupling or phonons, as the bare bands' conductivity masses, averaged over each edge's carriers at 300 K", "program": "The DFT code and BoltzTraP2 26.3.1"}, "notes": ["A carrier's mass is the harmonic mean over directions.", "The distance to the next band is the least at one k-point, among the states within 0.1 eV of the edge.", "Values are capped at 50 mₑ. A heavier mass is only rough, and the interpolation's noise can make it far too light.", "Coordinates of k are in the reciprocal axes of the conventional cell.", "The remaining notes are on the crystal's structure and ground state.", "In a crystal of molecules, the gap in r²SCAN+rVV10 was typically 35 to 45% narrower than by G₀W₀ in our tests."], "caution": "Some of these results are doubtful; see the notes after them.", "structure": {"cell": {"a": 5.331, "b": 11.935, "c": 8.509, "beta": 105.47}, "sites": [["C", "2a", 0.0105, 0, 0.1817], ["C", "2a", 0.0139, 0.2327, 0.142], ["C", "2a", 0.0914, 0.4854, 0.4713], ["C", "2a", 0.1133, 0.5886, 0.3704], ["C", "2a", 0.1283, 0.6831, 0.7668], ["C", "2a", 0.1589, 0.1629, 0.0645], ["C", "2a", 0.2737, 0.5141, 0.6376], ["C", "2a", 0.3981, 0.618, 0.4376], ["C", "2a", 0.4708, 0.7393, 0.4233], ["H", "2a", -0.0119, 0.6572, 0.3898], ["H", "2a", 0.0124, 0.3224, 0.1256], ["H", "2a", 0.0661, 0.57, 0.2408], ["H", "2a", 0.1054, 0.9658, 0.523], ["H", "2a", 0.1692, 0.4127, 0.4221], ["H", "2a", 0.2521, 0.7308, 0.7094], ["H", "2a", 0.2484, -0.0008, 0.0249], ["H", "2a", 0.2759, 0.8084, 0.22], ["H", "2a", 0.3653, 0.4411, 0.7069], ["H", "2a", 0.3331, 0.2846, 0.9664], ["H", "2a", 0.3538, 0.7947, 0.4788], ["H", "2a", 0.3245, 0.2515, 0.511], ["H", "2a", 0.4031, 0.1475, 0.9182], ["H", "2a", 0.5151, 0.5654, 0.3787], ["O", "2a", 0.0175, 0.8985, 0.2055], ["O", "2a", 0.4374, 0.7658, 0.2568], ["O", "2a", 0.4612, 0.5878, 0.6099], ["N", "2a", 0.1281, 0.5706, 0.7443], ["N", "2a", 0.1397, 0.0503, 0.0819], ["N", "2a", 0.3065, 0.2006, 0.975], ["Cl", "2a", 0.4866, 0.9471, 0.8871]], "relaxed_in": "r²SCAN+rVV10", "starting_structure": "a measured one from the Crystallography Open Database"}, "values": {"electron_mass_mₑ": 7.9, "electron_masses_by_direction_mₑ": {"along a": 2.7, "along b": "over 50", "normal to the ab plane": "over 50"}, "electron_density_of_states_mass_mₑ": 13, "effective_density_of_conduction_states_at_300_K_per_cm3": 1.2e+21, "conduction_bottom_at": "zone-boundary point k = (0.5, 0, −0.5)", "distance_to_the_next_conduction_band_eV": 0.0, "hole_mass_mₑ": 8.8, "hole_masses_by_direction_mₑ": {"at 12° from c": 4.8, "along b": 11, "at 12° from the normal to the bc plane": 24}, "hole_density_of_states_mass_mₑ": 11, "effective_density_of_valence_states_at_300_K_per_cm3": 9.5e+20, "valence_top_at": "near k = (0, 0.39, 0.5)", "distance_to_the_next_valence_band_eV": 0.0}, "ground_state": {"method": "r²SCAN+rVV10", "program": "dft", "energy_above_hull_meV_per_atom": 179, "magnetic_order": "none"}, "notes_on_the_results": {"notes": ["Electrons, whose edge lies at the zone-boundary point k = (0.5, 0, −0.5): 2.66 mₑ along a, 720 along b and 860 normal to the ab plane, with a harmonic mean of 7.91. Their density-of-states mass, with all bands and valleys, is 13.0 mₑ. At the edge's own wavevector, the next band lies 0.01 eV higher. Among the states within 0.1 eV of the edge, that vertical distance falls to zero.", "HSE06 puts the valence top at zone-boundary point k = (0, 0, 0.5), so the holes' masses may differ from these."], "on_the_method": {"known_error": "We have no test on crystals of molecules or on bands as narrow as its electrons' and holes', whose masses depend strongly on the functional, and whose real carriers often hop as small polarons."}}, "run_times": {"this_property": ["r²SCAN+rVV10 single point with band energies, 6 runs (60 atoms, 24 k-points): from 11 s (bands at 1 k-point) to 1.7 min (bands at 257 k-points) on 16 vCPUs (AMD EPYC), summing to 5.8 min.", "BoltzTraP2, band interpolation and Boltzmann transport (60 atoms, 9 bands, 427 irreducible k-points): 4 s on 4 vCPUs (AMD EPYC).", "Together these used 93 vCPU-minutes."]}}